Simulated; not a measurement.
{"formula": "Be2GeSiP4", "space_group": "I-4", "property": "point defect", "of": {"defect": "As on Si's site"}, "method": {"name": "DD-RSH-CAM supercell at one k-point, with the atoms held where r²SCAN left them after a search in PBEsol, and corrected for its size", "program": "VASP 6.6.1, with our DFT code for the band gap and the permittivities, and pydefect 0.10.1 for the correction", "known_error": "Seventeen donors' levels were 0.19 eV from measured ones on average, but the six deeper than 0.1 eV were 0.4 off and the worst 1.7."}, "notes": ["Charges from +1 to −1 were calculated, in a supercell of 48 atoms whose images lie 9.6 Å apart. There, at one mean-value k-point, away from Γ, VASP relaxed ten defect structures with PBEsol, and then, with r²SCAN, the best at each charge that the defect held. A relaxation stops, often at its first step in the second functional, once it is predicted to gain under 4 meV more in the first or 8 meV in the second, and that gain is counted. One that runs out of steps may have up to 50 meV left. The size correction (after Kumagai and Oba) uses a static permittivity of 10.2 to 10.6 by axis.", "Only the nearest neighbours are listed, so longer bonds may be left out."], "structure": {"cell": {"a": 5.152, "c": 10.293}, "sites": [["Be", "2a", 0, 0, 0], ["Be", "2c", 0, 0.5, 0.25], ["Ge", "2b", 0, 0, 0.5], ["Si", "2d", 0, 0.5, 0.75], ["P", "8g", 0.2306, 0.2437, 0.1274]], "relaxed_in": "r²SCAN", "starting_structure": "a calculated one from the Open Quantum Materials Database"}, "values": {"host_band_gap_eV": 1.67, "stable_charges": [1, 0], "transition_levels": [{"charges": "+1/0", "above_valence_band_eV": 1.53, "below_conduction_band_eV": 0.15}]}, "ground_state": {"method": "r²SCAN", "program": "our DFT code", "energy_above_hull_meV_per_atom": 0, "magnetic_order": "none"}, "notes_on_the_results": {"notes": ["VASP then ran DD-RSH-CAM on three of the defect's structures and on the perfect cell, with the atoms held. Those are the states that were stable in r²SCAN or might become so, and the hybrid hasn't tested any other charge. The valence-band top is the perfect cell's highest level, moved by r²SCAN's step from its k-point to the true top, and the gap of 1.7 eV is DD-RSH-CAM's by our DFT code. DD-RSH-CAM's share of exact exchange falls from 100% at short range to 11% at long range, which is the inverse of the crystal's electronic permittivity, and is half way between at 0.4 Å.", "As the Fermi level rises through the gap, the defect's charge goes from +1 to 0. (+1/0) lies 1.53 eV above the valence-band top and 0.15 eV below the conduction-band bottom. No negative state was found to be stable in the gap (though the crossing (0/−1) lies only 0.24 eV inside the conduction band).", "Counting from the valence-band top, the study from r²SCAN's energies, in HSE06's gap of 1.6 eV, has (+1/0) at 1.41 eV. That puts (+1/0) 0.17 eV below HSE06's conduction-band bottom.", "At a charge of +1, it has 4 P at 2.33 Å, where Si had 4 P at 2.26 Å. At a charge of 0, with one unpaired electron and 70% of the atoms' spin on three P and one As, it has 4 P at 2.37 to 2.40 Å, where Si had 4 P at 2.26 Å.", "The remaining notes are on the crystal's structure and ground state.", "At its size, the gap in r²SCAN is typically 20 to 40% too narrow, by our tests, and can be under half the real one."]}, "run_times": {"this_property": ["Our DFT code, r²SCAN DFPT permittivity and Born charges with their ground state (8 atoms, 128 k-points, 432-point k-mesh for the density and further k-points of its own for the field's response): 26 s on 16 vCPUs (AMD EPYC).", "Our DFT code, RPA@r²SCAN dielectric matrix at one q-point with its ground state (8 atoms, 9 k-points, 1,226 empty bands, 150 eV screening cutoff): 25 s on 16 vCPUs (AMD EPYC).", "Our DFT code, DD-RSH-CAM single point (8 atoms, 128 k-points): 47 s on 16 vCPUs (AMD EPYC).", "Our DFT code, DD-RSH-CAM's screened stand-in single point with band energies (8 atoms, 128 k-points, bands at 2 k-points): 51 s on 16 vCPUs (AMD EPYC).", "Our DFT code, r²SCAN single point (8 atoms, 75 k-points): 7 s on 4 vCPUs (AMD EPYC).", "Our DFT code, HSE06 single point with band energies (8 atoms, 128 k-points, bands at 2 k-points): 36 s on 16 vCPUs (AMD EPYC).", "Our DFT code, r²SCAN single point with band energies (8 atoms, 128 k-points, bands at 4 k-points): 7 s on 4 vCPUs (AMD EPYC).", "Our DFT code, r²SCAN DFPT Γ-point phonons, permittivity and Born charges with their ground state (8 atoms, 128 k-points, 432-point k-mesh for the density and further k-points of its own for the field's response): 24 s on 16 vCPUs (AMD EPYC).", "pydefect, finite-size charge corrections, 15 runs: 2 to 3 s each on 4 vCPUs, summing to 34 s.", "Its runs, timed or not, include those on the perfect crystal, and the semilocal search for the defect's structures."]}}